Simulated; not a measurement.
{"formula": "ZrTaRu2", "space_group": "P4/mmm", "property": "optical response and colour of a metal", "method": {"name": "r²SCAN", "program": "dft", "known_error": "In our tests on 21 metals, its reflectance near 633 nm missed the measured one by 4 percentage points in the median, but by 19 to 28 in copper, TiN and AuAl₂, and in an earlier test by 38 in VN."}, "notes": ["The spectrum is that of independent particles, without local fields or spin–orbit coupling. The free electrons' damping isn't calculated, but taken as 0.1 eV. The transitions between bands are smeared by 0.1 eV, and their lifetimes, which would smooth peaks and dips, are left out.", "A reflectance is a flat surface's at normal incidence, and the colour is that of its mirror reflection in daylight. They and ε are means over polarisations. The film is free-standing and has that mean ε, and the sunlight is AM1.5G. The sphere is far smaller than the wavelength, and a value for a range is a mean over photon energy. The dip is the lowest clear local minimum from 390 to 750 nm, and its place is only rough.", "These are the figures of the magnetic order that is given, and can change much with that order. The plasma energy and colour can be far off if the moments are false.", "The lowest plasmon is taken as the first energy at which ε₁ rises through zero with an ε₂ under 2, or under 5 if that zero is sharp. The strongest peak of energy loss can lie far higher. Over 8 eV ε₁ often grazes zero, so the plasmon can be many eV wide, and another zero could have counted. Its energy hasn't been tested against measurement."], "caution": "The crystal's structure or ground state is in some doubt; see the notes after the results.", "values": {"unscreened_plasma_energy_of_free_electrons_eV": 5.3, "polarisation_of_plasmon_and_onset": "none, as they are those of the mean ε", "lowest_plasmon_eV": 13.0, "interband_onset_eV": null, "reflectance_percent": {"450 nm": 53, "550 nm": 51, "633 nm": 48, "650 nm": 47}, "permittivity_at_633_nm": {"ε1": 12, "ε2": 19}, "dip_in_reflectance": {"wavelength_nm": 720, "reflectance_percent": 46}, "interband_ε2": {"0.5 eV": 57, "0.75 eV": 33, "1 eV": 22, "1.25 eV": 18, "1.5 eV": 17, "2 eV": 19, "3 eV": 24, "5 eV": 15}, "colour_CIELAB": {"L*": 76, "a*": -1, "b*": -2, "C*": 3}, "sunlight_absorbed_by_an_opaque_piece_percent": 44, "daylight_through_a_10_nm_film_percent": 19, "width_of_hyperbolic_range_eV": 0.0, "absorption_of_a_small_sphere_in_water_um2_per_um3": {"400 to 700 nm": 8.6, "700 to 1350 nm": 6.4}, "mean_interband_ε2_from_800_to_2500_nm": 27}, "structure": {"cell": {"a": 4.554, "c": 3.171}, "sites": [["Zr", "1a", 0, 0, 0], ["Ta", "1c", 0.5, 0.5, 0], ["Ru", "2e", 0, 0.5, 0.5]], "relaxed_in": "r²SCAN", "starting_structure": "a calculated one from the Alexandria database"}, "ground_state": {"method": "r²SCAN", "program": "dft", "energy_above_hull_meV_per_atom": 59, "magnetic_order": "ferromagnetic", "kind_of_order_is_decided_in_this_method": false}, "notes_on_the_results": {"notes": ["The free electrons' plasma energy is 5.30 eV (5.3 across c and 5.4 along c). The mean ε₁ first rises through zero at 1.35 eV, but with an ε₂ of 19 that is too damped to count as a plasmon. The lowest zero that is sharp, or has little loss, is the plasmon at 13.00 eV.", "Up to 8 eV, the mean ε₂ of the transitions between bands has a local peak of 24 at 2.8 eV. It is already over 1 at 0.3 eV, the lowest energy that is looked at, so no onset is given. A clear window, in which it stays under 1 just above the plasmon, is looked for only where the plasmon lies under 5 eV.", "At 633 nm, depending on the polarisation, it reflects 47% across c and 50% along c, a contrast of 3 points.", "Between 0.5 and 5 eV, a small sphere of it in water absorbs with its most prominent peak at 1.45 eV, where its cross-section for each volume is 7.8 μm² per μm³ and ε is 2.4 + 17i for the polarisation that absorbs most. By 5 eV that cross-section has risen further, to 35. The sphere's plasmon needs ε₁ near −3.5 and a small ε₂.", "From 3.70 eV to 3.78 eV, ε₁ is negative for one polarisation and positive for another, and that is the widest of several such stretches. But to count as hyperbolic it has to be larger in size than ε₂ in both, and no such range is 0.05 eV wide. Within that stretch it comes nearest at 3.76 eV, where ε is −0.33 + 21i across c and 0.43 + 24i along c.", "The remaining notes are on the crystal's structure and ground state.", "The magnetic order is undecided, since the lowest states are too close to rank with confidence. DFT often gives a metal weak moments that the real one lacks, so this one's may not be real."]}, "run_times": {"this_property": ["r²SCAN single point with independent-particle optics (4 atoms, 3,146 k-points, 1,573-point k-mesh for the optics, 73 bands, k·p interpolation between the k-points, spin-polarised): 2.4 min on 4 vCPUs (Intel Xeon)."]}}